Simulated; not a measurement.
{"formula": "BaCa(CO3)2", "space_group": "P321", "property": "point defect", "of": {"defect": "Li on Ca's site"}, "method": {"name": "r²SCAN supercell at one k-point, searched from several starting structures in PBEsol, corrected for its size, and set against HSE06's band edges", "program": "VASP 6.6.1, with our DFT code for the band edges and the permittivity, and pydefect 0.10.1 for the correction", "known_error": "Twenty-four acceptors' levels were 0.26 eV from measured ones on average, and mostly too deep; formation energies were 0.5 eV off for Schottky and Frenkel pairs, nearly all in halides, and a like calculation of neutral oxygen vacancies was 0.8 eV off."}, "notes": ["Charges from +1 to −1 were calculated, in a supercell of 90 atoms whose images lie 10.6 Å apart. There, at one mean-value k-point, away from Γ, VASP relaxed eight defect structures with PBEsol, and then, with r²SCAN, the best at each charge that the defect held. A relaxation stops, often at its first step in the second functional, once it is predicted to gain under 4 meV more in the first or 8 meV in the second, and that gain is counted. One that runs out of steps may have up to 50 meV left. The size correction (after Kumagai and Oba) uses a static permittivity of 7.0 to 7.9 by axis.", "Only the nearest neighbours are listed, so longer bonds may be left out.", "The remaining notes are on the crystal's structure and ground state.", "The gap in r²SCAN is typically 20 to 30% too narrow, by our tests."], "caution": "Some of these results are doubtful; see the notes after them.", "structure": {"cell": {"a": 8.69, "c": 6.125}, "sites": [["Ba", "3e", 0.3122, 0, 0], ["Ca", "3f", 0.6387, 0, 0.5], ["C", "2c", 0, 0, 0.2656], ["C", "2d", "1/3", "2/3", 0.1833], ["C", "2d", "1/3", "2/3", 0.6439], ["O", "6g", 0.0051, 0.8547, 0.2593], ["O", "6g", 0.1791, 0.6539, 0.1807], ["O", "6g", 0.1902, 0.5139, 0.6401]], "relaxed_in": "r²SCAN", "starting_structure": "a measured one from the Crystallography Open Database"}, "values": {"stable_charges": null, "transition_levels": null, "formation_energy_with_fermi_level_at_valence_band_top_eV": null, "formation_energy_with_fermi_level_in_mid_gap_eV": null}, "ground_state": {"method": "r²SCAN", "program": "our DFT code", "energy_above_hull_meV_per_atom": 0, "magnetic_order": "none"}, "notes_on_the_results": {"notes": ["The band edges are HSE06's, by our DFT code, 6.1 eV apart. Aligned by the mean electrostatic potential, HSE06's valence-band top lies 0.88 eV below r²SCAN's, and its conduction-band bottom 0.47 eV above r²SCAN's, whose gap is 4.75 eV with the supercell's settings. Unless it is said below, a deep level stays put while those edges move, so its depth changes by that edge's shift.", "The defect's levels aren't settled, since at a charge of +1 a run didn't finish or didn't settle.", "The study goes on without counting those runs of the defect, so none of the numbers below is settled. That leaves no calculated state at a charge of +1, though one there may be stable. It may lie far lower, so any formation energy below may be far too high, and any charge beyond those that were calculated is a guess. As the Fermi level rises through the gap, the defect's charge goes from 0 to −1. (0/−1) lies 1.62 eV above the valence-band top and 4.48 eV below the conduction-band bottom: its hole traps itself on and around one O (one with 1 Ba, 1 C and 1 Ca neighbours). That comes from the closed shell's own orbital, counted from the band edge, which avoids the self-interaction that spreads such a carrier. This level moves with that edge, so HSE06's shift is no part of its depth.", "At a charge of −1, it has 3 O at 1.94 to 2.63 Å, where Ca had 8 O at 2.37 to 2.58 Å (of which 5 O are now 2.78 to 3.22 Å away), and lies 0.6 Å off the site. At a charge of 0 the defect has the trapped hole. 57% of its orbital is on one O, with 40% in all on two more O nearby. The first O's bond to C, of 1.28 Å, hardly changes, its bond to Ca, of 2.44 Å, lengthens by 0.71 Å, and its bond to Ba, of 2.70 Å, lengthens by 0.18 Å. The O moves 0.56 Å relative to those neighbours.", "Formation energy, not settled: 0.00 eV with the Fermi level in mid-gap (1.43 eV at the valence-band top and −3.05 eV at the conduction-band bottom), under the conditions of growth that favour the defect most, with chemical potentials, counted from the elements at 0 K, of −3.47 eV for Li and −6.97 eV for Ca, in equilibrium with O₂ gas at 1000 K and 1 bar, solid CaCO₃ from the Materials Project, solid CO₂ from the Materials Project and solid Li₂CO₃ from the Materials Project. Where the energy is below zero, the defect would form until it had moved the Fermi level.", "At a charge of 0 the defect can capture an electron from the conduction-band bottom, which frees 4.48 eV. Its luminescence isn't settled, since its levels aren't, so these numbers are only for information. The atoms then move, by 5.5 amu^½ Å in mass-weighted distance, and give 1.40 eV to phonons, so the emission peaks at 3.07 eV. Of that relaxation, 0.44 eV is the correction for the cell's size, mostly for the ions' polarisation beyond it. The motion and its forces are only those within the cell. By the forces that set off that motion, the phonons' mean energy is 80 meV, and so the Huang–Rhys factor is 18. That makes the band 0.79 eV wide at half its height in the cold, and 0.82 eV at 300 K. The two states' parabolas cross 1.7 eV up, which is the classical barrier to capture without light. Any error in HSE06's gap passes into these energies.", "At a charge of +1 at least one starting structure didn't settle, or rearranged the whole cell, and is left out.", "Another form of this crystal is 3 meV per atom lower, so this one may be unstable to a distortion that this supercell can't hold."]}, "run_times": {"this_property": ["Our DFT code, r²SCAN single point (30 atoms, 36 k-points): 22 s on 4 vCPUs (AMD EPYC).", "Our DFT code, HSE06 single point (30 atoms, 18 k-points): 71 s on 16 vCPUs (AMD EPYC).", "Our DFT code, r²SCAN single point with band energies (30 atoms, 60 k-points, bands at 4 k-points): 23 s on 4 vCPUs (AMD EPYC).", "Our DFT code, r²SCAN DFPT Γ-point phonons, permittivity and Born charges with their ground state (30 atoms, 36 k-points, further k-points of its own for the field's response): 93 s on 16 vCPUs (AMD EPYC).", "pydefect, finite-size charge corrections, 15 runs: 2 to 3 s each on 4 vCPUs, summing to 36 s.", "Its runs, timed or not, include those on the perfect crystal, and any on an element, but not those behind its hull of competing phases."]}}